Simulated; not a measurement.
{"formula": "TbVO4", "space_group": "I4_1/amd", "property": "relaxed structure and ground state", "method": {"name": "r²SCAN+D4", "program": "our DFT code", "in_general": "The crystal is relaxed with density functional theory in our DFT code, a plane-wave PAW code, using r²SCAN+D4, with spin. That is r²SCAN, a meta-GGA functional, with the D4 correction for dispersion forces. DFT starts from a learned potential's guess (PET-MAD or PET-OMat) where that lies near the starting structure, and from the starting structure too where the guess goes far. A few collinear magnetic orders are tried wherever a moment survives, and the relaxation keeps the starting symmetry unless such an order lowers it. All this is at 0 K, for perfectly ordered crystals, without zero-point energy, spin–orbit coupling or a Hubbard U. D4 adds an attraction between pairs of atoms, whose strength goes by their elements, their numbers of neighbours and their estimated charges, and a term for triples. For many elements the pairs' strength can change abruptly with the number of neighbours, which put steps of up to 40 meV per atom in the energies of their measured crystals as we scaled the cells. Such steps turned up with Be, Na, Mg, K, Ca, Cr, Mn, Fe, Co, Ni, Rb, Sr, Tc, Ru, Pd, In, Sn, Cs, Ba, Eu, Re, Os, Tl and Pb, though seldom with some of them. Smaller ones, of up to about 7 meV per atom, also turned up with some of the other elements, most often Mo and W.", "caveats": ["Holding 4f in the core leaves false steps in formation energy. Beyond La's own error against measurement, our sesquioxides in plain r²SCAN are bound too weakly by 0.4 eV for each Pr, 0.25 for Nd and 0.1 for Sm, and too strongly by up to 0.1 for Tb to Er and 0.2 for Tm.", "The steps are smaller in alloys. The energy above competing phases mostly cancels these steps. A frozen 4f shell overstates the lanthanides' contraction. In our r²SCAN tests against measured cells, insulators' volumes were typically 2% too large with Pr or Nd and 1 to 2% too small with Dy to Tm, against 0.5% too large with Y, La or Lu.", "Tb's filled 4f level can really lie above the anions' bands, and narrow the gap greatly. Tb₂O₃'s measured optical gap is 3.8 eV (quoted by Gillen et al., arXiv:1208.0503), while in our test HSE06 gave 5.1 with that shell frozen.", "Our PAW files hold the 4f electrons of Tb in the core, as those of a trivalent ion, so its 4f moments and levels are left out unless a method treats that shell by name."]}, "notes": ["Tb is calculated as trivalent, with its 4f electrons held in the core, so their moment and levels are left out. Its PAW file is pslibrary's, regenerated by Quantum ESPRESSO 7.5's atomic code with an added f projector that was set by agreement with VASP.", "Holding 4f in the core leaves false steps in formation energy. Beyond La's own error against measurement, our sesquioxides in plain r²SCAN are bound too weakly by 0.4 eV for each Pr, 0.25 for Nd and 0.1 for Sm, and too strongly by up to 0.1 for Tb to Er and 0.2 for Tm. Gd's and Lu's, with 4f in the valence, are 0.15 and 0.2 too weak on that scale. The steps are smaller in alloys. The energy above competing phases mostly cancels these steps. A frozen 4f shell overstates the lanthanides' contraction. In our r²SCAN tests against measured cells, insulators' volumes were typically 2% too large with Pr or Nd and 1 to 2% too small with Dy to Tm, against 0.5% too large with Y, La or Lu. Tb's filled 4f level can really lie above the anions' bands, and narrow the gap greatly. Tb₂O₃'s measured optical gap is 3.8 eV (quoted by Gillen et al., arXiv:1208.0503), while in our test HSE06 gave 5.1 with that shell frozen."], "values": {"volume_Å3_per_atom": 13.34, "density_g_per_cm3": 5.68, "band_gap_eV": 3.35, "least_direct_gap_eV": 3.35, "magnetic_order_without_4f_moments": "none"}, "structure": {"origin_choice": 2, "cell": {"a": 7.138, "c": 6.283}, "sites": [["Tb", "4a", 0, 0.75, 0.125], ["V", "4b", 0, 0.25, 0.375], ["O", "16h", 0, 0.0664, 0.2015]], "relaxed_in": "r²SCAN+D4", "starting_structure": "a measured one from the Crystallography Open Database", "before_relaxation": {"space_group": "I4_1/amd", "origin_choice": 2, "cell": {"a": 7.177, "c": 6.329}, "sites": [["Tb", "4a", 0, 0.75, 0.125], ["V", "4b", 0, 0.25, 0.375], ["O", "16h", 0, 0.065, 0.201]]}}, "measured": ["Measured at an unlisted temperature: a = 7.177 Å and c = 6.329 Å (Fuess and Kallel, Journal of Solid State Chemistry 5, 11, 1972; COD 1526059). The relaxed volume is 1.8% smaller. In the measured cell, the relaxed fractional coordinates put every atom within 0.02 Å of its measured place."], "notes_on_the_results": {"notes": ["Relaxed TbVO₄: space group I4_1/amd, 12 atoms in the primitive cell, 13.34 Å³ per atom, 5.68 g/cm³", "Neighbours: Tb has 8 O (4 at 2.31 and 4 at 2.43 Å) [distorted TbO₈ triangular dodecahedron]. V has 4 O at 1.70 Å [VO₄ tetrahedron, angles 100 to 114°]. O has 1 V at 1.70 Å and 2 Tb at 2.31 and 2.43 Å. The shortest Tb–V distance is 3.14 Å, Tb–Tb 3.90 Å and V–V 3.90 Å.", "Formation energy: −3.352 eV per atom, from hcp Tb (space group P6_3/mmc; taken without spin, though weak 5d moments would lower it by about 20 meV per atom), bcc V (space group Im-3m) and O₂ molecules.", "Magnetism: no moments survive from a start with parallel spins. Tb's 4f moment is left out, since its 4f electrons are held in the core.", "Band gap (r²SCAN+D4): 3.35 eV, direct, at Γ."]}, "run_times": {"this_calculation": ["Our DFT code, r²SCAN+D4 single point, 2 runs (12 atoms): 7 s (4×4×4 k-mesh, spin-polarised) and 8 s (256 k-points) on 4 vCPUs (AMD EPYC).", "Our DFT code, r²SCAN+D4 relaxation (12 atoms, 4×4×4 k-mesh, 6 steps): 8 s on 4 vCPUs (AMD EPYC).", "Our DFT code, r²SCAN+D4 single point with band energies, 3 runs (12 atoms, 4×4×4 k-mesh): from 5 s (bands at 9 k-points) to 8 s (bands at 60 k-points) on 4 vCPUs (AMD EPYC), summing to 18 s.", "Together these used 2.7 vCPU-minutes."]}}